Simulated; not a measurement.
{"formula": "Ba3Ti4O9", "space_group": "C2", "property": "surface energy and band edges", "of": {"face": "(1 0 0)", "terminations": ["BaO, with O at 0.53 Å beneath it as cut", "O, with Ba at 0.15 Å beneath it as cut"]}, "method": {"name": "r²SCAN+U (U = 1.4 eV on Ti) on a slab", "program": "dft", "known_error": "Magnets with a gap are untested, and on ten faces of other crystals ionisation energies were on average 0.8 eV too low in r²SCAN and 0.4 eV off in HSE06, and up to 1.7 and 1.1 too low. No slab in those tests had a U."}, "notes": ["The slab was started in the crystal's magnetic order, and no other was tried at the face.", "The band edges are the crystal's own, and leave out the face's states in the gap, which either side may hold.", "The moments are sizes, for each element's outermost atoms, however deep those lie. Each is within a sphere whose radius is about 0.4 of its atom's shortest bond, so a change in that bond at the face changes the value by that alone.", "The cut breaks 21.0 Ba–O (2.63 to 3.18 Å) and 6.3 Ti–O (2.02 to 2.06 Å) bonds per nm², for the two new faces together.", "The slab's two sides differ, so its energy and stress are their means, and any pair of numbers is in the order of the terminations.", "The slab is bare and stoichiometric. A learned potential (PET-OMat) chose its cut and starting positions, from which r²SCAN+U relaxed it, with its middle held. A reconstruction may have been missed.", "The remaining notes are on the crystal's structure and ground state.", "r²SCAN+U can choose the wrong magnetic order, or give one to a crystal that really has none.", "A U can give moments to a compound with one d electron that really has none, as it does the metal SrVO₃, and VO₂, whose ions really pair.", "With a U, an order of the d orbitals can distort a crystal far more than it really does."], "caution": "Some of these results are doubtful; see the notes after them.", "structure": {"cell": {"a": 9.868, "b": 5.655, "c": 8.401, "beta": 112.56}, "sites": [["Ba", "2a", 0, 0, 0], ["Ba", "4c", 0.0742, 0.5043, 0.731], ["Ti", "4c", 0.1588, 0.0116, 0.4824], ["Ti", "4c", 0.2198, 0.5019, 0.1551], ["O", "2a", 0, 0.5063, 0], ["O", "4c", 0.0576, 0.0009, 0.6664], ["O", "4c", 0.1999, 0.7495, 0.3267], ["O", "4c", 0.2056, 0.2644, 0.3409], ["O", "4c", 0.2495, 0.7617, 0.9952]], "relaxed_in": "r²SCAN+U (U = 1.4 eV on Ti)", "starting_structure": "a calculated one from the Open Quantum Materials Database", "slab": {"atoms": 96, "thickness_A": 27.3, "surface_cell": {"a": 5.66, "b": 8.4, "gamma": 90.0}}}, "values": {"mean_surface_energy_J_per_m2": 0.77, "ionisation_energy_eV": [1.46, 1.78], "electron_affinity_eV": [0.57, 0.88], "filled_surface_states_above_valence_top_eV": 0.21, "mean_tensile_surface_stress_averaged_over_directions_N_per_m": 1.3, "outer_atoms_move_out_from_slab_middle_A": [{"Ba": -0.23, "O": -0.03}, {"O": -0.17}], "moment_within_spheres_of_topmost_atoms_μB": [{"Ti": 0.72}, {"Ti": 0.57}], "their_moment_within_spheres_in_the_crystal_μB": [{"Ti": 0.65}, {"Ti": 0.65}]}, "ground_state": {"method": "r²SCAN+U", "program": "dft", "energy_above_hull_meV_per_atom": 57, "magnetic_order": "antiferromagnetic"}, "notes_on_the_results": {"notes": ["The ionisation energy lies outside the usual range, so it may be wrong.", "A calculation of the band edges in HSE06 failed.", "In the slab's middle, the orbitals that have a U started from the crystal's own filling. Near its faces they went on from a thinner slab's, which had started from that too. The free atoms were slightly shaken. Some or all of the outer Ti ions ended in another filling than the crystal's. The outer ions' other fillings weren't searched, and one may lie lower.", "Another cut of this face gives 0.92 J/m², as the mean of its two sides.", "The remaining notes are on the crystal's structure and ground state.", "The crystal's relaxation began in space group R-3m with 16 atoms in the primitive cell, and didn't keep that symmetry.", "The lowest calculated mixture of competing phases rests on the fitted energy of Ti, with which that metal's compounds are usually off by 0.1 eV for each of its atoms, and seldom by over 0.3. Alloys and other metal-rich compounds of Ti are left out in r²SCAN+U, and one of them might lower the mixture."]}, "run_times": {"this_property": ["The learned potential PET-OMat, first guess at the structure, which DFT may not use (32 atoms): 9 s on 4 vCPUs (AMD EPYC).", "The learned potential PET-OMat, screening and relaxations of candidate slabs, 6 runs: from 13 s (at most 96 atoms) to 11 min (at most 200 atoms, 7 faces) on 16 vCPUs, summing to 26 min.", "r²SCAN+U relaxation in a fixed cell, 11 runs (spin-polarised): from 2.0 min (32 atoms, 70 k-points, 6 steps) to 30 min (96 atoms, 8 k-points, cell with vacuum, 18 steps) on 16 vCPUs, summing to 1.7 h.", "r²SCAN+U single point, 17 runs (spin-polarised): from 16 s (32 atoms, 70 k-points) to 11 min (96 atoms, 20 k-points, cell with vacuum) on 16 vCPUs, summing to 52 min.", "r²SCAN+U single point (288 atoms, 6 k-points, spin-polarised, cell with vacuum): 34 min on 32 vCPUs (Intel Xeon).", "r²SCAN+U single point with band energies, 5 runs (spin-polarised): from 12 s (32 atoms, 16 k-points, bands at 1 k-point) to 8.8 min (96 atoms, 20 k-points, bands at 29 k-points, cell with vacuum) on 16 vCPUs, summing to 26 min.", "HSE06 single point with band energies (32 atoms, 16 k-points, bands at 1 k-point, spin-polarised): 2.5 min on 16 vCPUs (AMD EPYC).", "HSE06 single point, unfinished, 2 runs (64 atoms, 6 k-points, spin-polarised, cell with vacuum): 6.7 to 20 h each on 16 vCPUs (AMD EPYC).", "HSE06 single point, with its SCF unconverged, 2 runs (64 atoms, 6 k-points, spin-polarised, cell with vacuum): 12 to 21 min each on 16 vCPUs (AMD EPYC).", "Together these used 510 vCPU-hours.", "These runs were for 6 cuts of its faces together."]}}